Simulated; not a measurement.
{"subject": "Diffusion of one Y adatom on bare InP(110)", "series": ["Adatoms on bare InP(110), in which the adatom changes", "Y adatoms on bare faces of compounds and semiconductors, in which the substrate changes"], "substrate": "The cell has In₃₀P₃₀ and one adatom, in 12.49 × 11.77 Å at 90°, and is 24.3 Å high. The slab was cut from the bulk crystal, with 5 atomic layers and a bare, relaxed back. The lowest 2 are held. Its lattice constants are r²SCAN+rVV10's. The clean slab was relaxed in each semilocal method, also from one random shake, which found nothing lower by over 0.02 eV.", "method": {"r²SCAN+rVV10": "Plane-wave PAW in the DFT code, with a cutoff of 450 eV (the middle of a smooth one), 2 × 2 k-points shifted off Γ, Gaussian smearing of 0.01 eV extrapolated to zero, and a dipole correction. Spin is collinear, with a free moment. Each site and saddle is converged to 0.03 eV/Å on DFT's own forces, and each saddle's DFT curvature along its path is negative or nearly zero, unless a doubt says otherwise. Forces had an SCF tolerance of 1e-6 eV an atom, which is looser than the default. Each energy had the default, and the program's search for lower electronic states.", "rev-vdW-DF2": "Converged in the same way in the same cell, with a cutoff of 420 eV. Its points began at r²SCAN+rVV10's, and it had no search of its own for other sites or paths.", "PBEsol": "Converged in the same way in the same cell, with a cutoff of 420 eV. Its points began at r²SCAN+rVV10's, and it had no search of its own for other sites or paths.", "HSE06+D3(BJ)": "Single points on r²SCAN+rVV10's structures, at 420 eV, with the search for lower electronic states. D3 has its published weights, under which its coefficients can jump along a path, so the barriers are HSE06's without it. Only each route's highest saddle was repeated.", "search": "The learned potential PET-MAD-S v1.6.0 and then PET-OMat-S v1.0.0, corrected to this case's 94 r²SCAN+rVV10 points, proposed the structures. From 17 unlike places it found 2 sites and traced 3 paths between sites. Exchange with the surface's atoms isn't covered. Every energy here is DFT's, but which sites a saddle joins, and the stability of each point in other directions, rest on that corrected potential. Its last rounds also let routes stop at minima beneath the surface that lie above the lowest site, and those then count among its sites.", "left_out": "The energies have no zero-point or thermal part, and no spin–orbit coupling. The cell is neutral, and the surface has no defects but those named."}, "known_errors": ["Against 87 measured barriers on flat faces, mostly of metals, r²SCAN+rVV10's median error is 26% (0.08 eV), more often too high than too low, which misses our mark of 20%. Between cases that share an adatom or a substrate and differ by over 0.1 eV, it has the right order in 169 of 186 pairs, with a mean error of 47% of the mean difference. The measurements have errors too, and those of different laboratories sometimes differ severalfold. Only 9 of them aren't on metals (Ge(001), Si(001), TiO2(110), graphene), and there the median error is 31% (0.09 eV), or 26% in PBEsol.", "Against 26 measured adsorption energies of metal atoms, nearly all on metals, r²SCAN+rVV10's median error is 26% (0.53 eV; always guessing the measured median gives 15%), and it binds too strongly in 21. That misses our mark of 10%.", "A harder search from other starts, begun on another potential, was made for 19 random cases of this sort (4 slower ones, on the less symmetric faces above all, had not ended, and may do worse). It changed 1 of 18 barriers by over 0.03 eV (+0.12 eV), and 3 more had a value in only one of the searches. Rearranged structures are only met by chance, and it met one over 0.1 eV below the usual search's lowest in 4 of those cases. In one its lowest site was 0.1 eV (3%) lower.", "Thicker or wider slabs of this sort weren't tried with an adatom."], "meanings": "An adsorption energy is from the clean slab and the free atom, and is negative where the atom binds. A barrier for hopping is the highest saddle on the lowest route that was found from the adatom's lowest site to a copy of it, less that site's energy. A structure counts as rearranged, and not as a site, if an atom of the slab has left its place, or if the adatom lies over 2 Å below where it would touch the slab from above (by covalent radii).", "doubts": ["Some of these results are doubtful; see the notes after them."], "energies_eV": {"barrier for hopping, in the easiest direction": {"r²SCAN+rVV10": 0.809, "rev-vdW-DF2": 0.66, "PBEsol": 0.756, "HSE06": 0.839}, "barrier for hopping, in any other direction": {"r²SCAN+rVV10": 1.521, "rev-vdW-DF2": 1.317, "PBEsol": 1.451, "HSE06": 1.468}, "adsorption energy": {"r²SCAN+rVV10": -4.864, "rev-vdW-DF2": -4.689, "PBEsol": -4.942, "HSE06+D3(BJ)": -4.847}, "adsorption energy in the rearranged structure": {"r²SCAN+rVV10": -4.998}}, "agreement_between_methods": ["The barrier for hopping spans 0.179 eV among these 4 methods, or 23% of their mean size.", "The adsorption energy spans 0.253 eV among these 4 methods, or 5% of their mean size.", "They agree on the sign of each energy that more than one of them gives."], "routes_in_r²SCAN+rVV10": {"barrier for hopping, in the easiest direction": "The route runs along the [1-10] chains. On the corrected potential the route has 3 moves, of 2.4, 0.3 and 2.4 Å, and advances by (-4.2, 0.0) Å. It stops at a minimum beneath the surface. ", "barrier for hopping, in any other direction": "The route runs across the [1-10] chains. On the corrected potential the route has 2 moves, of 5.0 and 2.4 Å, and advances by (0.0, -5.9) Å. It stops at a minimum beneath the surface. "}, "sites_and_saddles_in_r²SCAN+rVV10": {"lowest site": {"nearest_neighbours_A": "2 P at 2.67, 1 P at 2.69, 1 In at 3.01, 2 In at 3.32, 1 In at 3.42", "height_over_the_clean_slab's_outermost_atom_A": 0.19, "most_displaced_atom_of_the_slab": "In, by 0.95 Å, with its neighbours 2 P at 2.60, 1 Y at 3.01 Å", "adatom's_Bader_charge_e": 1.73, "adatom's_Hirshfeld_moment_muB": 0.03, "cell's_moment_muB": 1.0, "highest_filled_and_lowest_empty_level_at_the_sampled_k_points_from_the_vacuum_eV": {"r²SCAN+rVV10": [-4.5, -3.71], "HSE06+D3(BJ)": [-4.58, -3.53]}, "atoms_around_the_adatom_A": "Y 0.00 0.00 0.00; P -2.06 -1.68 -0.32; P 2.06 -1.68 -0.32; P 0.00 1.23 -2.40; In 0.00 3.01 0.10; In 2.09 -0.30 -2.57; In -2.09 -0.30 -2.57; In 0.00 -3.40 -0.38"}, "saddle of the hop in the easiest direction": {"energy_over_the_lowest_site_eV": 0.809, "nearest_neighbours_A": "1 P at 2.60, 1 P at 2.75, 1 In at 2.97, 1 P at 3.06, 1 In at 3.21", "height_over_the_clean_slab's_outermost_atom_A": 0.07, "most_displaced_atom_of_the_slab": "In, by 1.69 Å, with its neighbours 1 P at 2.47, 1 P at 2.81, 1 Y at 2.97 Å", "adatom's_Bader_charge_e": 1.78, "adatom's_Hirshfeld_moment_muB": 0.05, "cell's_moment_muB": 1.0, "highest_filled_and_lowest_empty_level_at_the_sampled_k_points_from_the_vacuum_eV": {"r²SCAN+rVV10": [-4.29, -3.58], "HSE06+D3(BJ)": [-4.32, -3.37]}, "adatom's_rough_share_of_the_motion_along_the_path": 0.87, "atoms_around_the_adatom_A": "Y 0.00 0.00 0.00; P 0.57 0.42 -2.50; P -1.57 -2.24 -0.23; In 1.59 2.42 0.65; P -1.06 2.86 -0.17; In -1.52 -1.12 -2.60; P 2.45 -2.16 -0.08; In 2.60 -1.08 -2.41; In 0.51 -3.88 -0.22; In -3.41 2.23 -0.72"}, "saddle of the hop in another direction": {"energy_over_the_lowest_site_eV": 1.521, "nearest_neighbours_A": "2 P at 2.56, 1 In at 3.17", "height_over_the_clean_slab's_outermost_atom_A": 1.23, "most_displaced_atom_of_the_slab": "In, by 2.25 Å, with its neighbours 1 P at 2.67, 1 Y at 3.17 Å", "adatom's_Bader_charge_e": 1.46, "adatom's_Hirshfeld_moment_muB": 0.49, "cell's_moment_muB": 1.0, "highest_filled_and_lowest_empty_level_at_the_sampled_k_points_from_the_vacuum_eV": {"r²SCAN+rVV10": [-3.51, -2.96], "HSE06+D3(BJ)": [-3.52, -2.85]}, "adatom's_rough_share_of_the_motion_along_the_path": 0.49, "atoms_around_the_adatom_A": "Y 0.00 0.00 0.00; P 2.20 0.08 -1.32; P -2.20 0.08 -1.32; In 0.00 -3.07 -0.80; In -2.07 1.40 -3.46; In 2.07 1.40 -3.46"}, "other site 1, beneath the surface": {"energy_over_the_lowest_site_eV": 0.098, "nearest_neighbours_A": "1 P at 2.77, 1 P at 2.82, 1 P at 2.88, 1 In at 2.93, 1 In at 3.02, 1 P at 3.10, 1 In at 3.10", "height_over_the_clean_slab's_outermost_atom_A": -0.03, "most_displaced_atom_of_the_slab": "In, by 1.25 Å, with its neighbours 1 P at 2.50, 1 P at 2.86, 1 Y at 2.93 Å", "adatom's_Bader_charge_e": 1.74, "adatom's_Hirshfeld_moment_muB": 0.2, "cell's_moment_muB": 1.0, "highest_filled_and_lowest_empty_level_at_the_sampled_k_points_from_the_vacuum_eV": {"r²SCAN+rVV10": [-4.53, -3.72]}, "atoms_around_the_adatom_A": "Y 0.00 0.00 0.00; P -0.09 2.77 -0.05; P 1.79 -0.07 -2.18; P -0.20 -2.86 -0.20; In 2.45 1.54 0.47; In -2.46 1.75 -0.13; P -2.19 -0.08 -2.19; In -0.18 -1.71 -2.59"}, "rearranged structure": {"energy_over_the_lowest_site_eV": -0.134, "nearest_neighbours_A": "1 P at 2.63, 1 P at 2.65, 1 P at 2.69", "height_over_the_clean_slab's_outermost_atom_A": -0.03, "most_displaced_atom_of_the_slab": "In, by 5.55 Å, with its neighbours 1 P at 2.93, 1 P at 3.02, 1 In at 3.08, 1 In at 3.67 Å", "adatom's_Bader_charge_e": 1.81, "adatom's_Hirshfeld_moment_muB": 0.01, "cell's_moment_muB": 1.0, "highest_filled_and_lowest_empty_level_at_the_sampled_k_points_from_the_vacuum_eV": {"r²SCAN+rVV10": [-4.15, -3.46]}, "atoms_around_the_adatom_A": "Y 0.00 0.00 0.00; P 2.09 1.60 0.04; P -2.07 1.66 0.01; P 0.02 -1.40 -2.30; In 2.05 2.85 -2.12; In 4.16 0.15 -0.21; In -2.05 -2.86 -2.29; In -2.05 2.98 -2.15"}}, "clean_surface": {"band_edges_on_a_Γ_centred_2x2_mesh_from_the_vacuum_eV": {"r²SCAN+rVV10": [-5.41, -4.07], "HSE06+D3(BJ)": [-5.6, -3.91]}, "the_same_at_the_k_points_of_the_adatom's_runs,_which_can_miss_the_edges": {"r²SCAN+rVV10": [-5.66, -3.79], "HSE06+D3(BJ)": [-5.86, -3.61]}}, "free_atom": {"moment_muB": {"r²SCAN+rVV10": 1.0, "rev-vdW-DF2": 1.0, "PBEsol": 1.0, "HSE06+D3(BJ)": 1.0}}, "notes_on_the_results": {"doubts": ["r²SCAN+rVV10 converged on a lower minimum than the one given, which the search's last paths don't include, so it may have missed a lower site.", "The search met a structure in which the atom has gone beneath the surface, or displaced or reacted with its atoms, and which is 0.13 eV lower in r²SCAN+rVV10. So any barriers are those of a metastable adatom, and the barrier to that structure, which wasn't calculated, may be lower.", "In r²SCAN+rVV10 a path between sites that is lower than the hop leads down into a rearranged structure, on the corrected potential. It wasn't counted as a hop, so the atom may well sink or react before it hops, and no rates are given.", "At the lowest site the atom lies within the top layers, with six or more of their atoms around it, so it is no ordinary adatom."]}, "run_times": ["r²SCAN+rVV10 relaxation of a clean slab (60 atoms): 77 s on 16 vCPUs (AMD EPYC).", "search for sites and paths on the learned potential PET-MAD-S v1.6.0 (61 atoms): 216 s on 8 vCPUs (AMD EPYC).", "r²SCAN+rVV10 single points that steer the search in the DFT code, 16 runs (61 atoms): 9 to 24 s each on one H100.", "search for sites and paths on the learned potential PET-OMat-S v1.0.0, corrected to the DFT points so far, 9 runs (61 atoms): 141 to 496 s each on 8 vCPUs (AMD EPYC, Intel Xeon).", "r²SCAN+rVV10 points that settle a minimum, and its search for lower states, in the DFT code, 5 runs (61 atoms): 26 to 55 s each on one H100.", "r²SCAN+rVV10 points that settle a saddle, and its search for lower states, in the DFT code, 5 runs (61 atoms): 37 to 114 s each on one H100.", "r²SCAN+rVV10 single point of a clean slab, with the search for lower states, in the DFT code (60 atoms): 274 s on 16 vCPUs (Intel Xeon).", "r²SCAN+rVV10 states of a free atom in the DFT code (1 atoms): 132 s on 8 vCPUs (Intel Xeon).", "r²SCAN+rVV10 single point of a clean slab, for its band edges, in the DFT code (60 atoms): 9 s on one H200.", "r²SCAN+rVV10 single points for the adatom's vibrations in the DFT code, 2 runs (61 atoms): 21 to 27 s each on one H100.", "rev-vdW-DF2 relaxation of a clean slab, 2 runs (60 atoms): 17 to 62 s each on 16 vCPUs (AMD EPYC).", "rev-vdW-DF2 single point of a clean slab, with the search for lower states, in the DFT code (60 atoms): 73 s on 16 vCPUs (AMD EPYC).", "rev-vdW-DF2 states of a free atom in the DFT code (1 atoms): 65 s on 8 vCPUs (Intel Xeon).", "rev-vdW-DF2 points that settle a minimum, and its search for lower states, in the DFT code, 2 runs (61 atoms): 24 to 39 s each on one H100.", "rev-vdW-DF2 points that settle a saddle, and its search for lower states, in the DFT code, 2 runs (61 atoms): 29 to 33 s each on one H100.", "PBEsol relaxation of a clean slab, 2 runs (60 atoms): 11 to 44 s each on 16 vCPUs (AMD EPYC).", "PBEsol single point of a clean slab, with the search for lower states, in the DFT code (60 atoms): 38 s on 16 vCPUs (AMD EPYC).", "PBEsol states of a free atom in the DFT code (1 atoms): 35 s on 8 vCPUs (Intel Xeon).", "PBEsol points that settle a minimum, and its search for lower states, in the DFT code, 2 runs (61 atoms): 25 to 34 s each on one H100.", "PBEsol points that settle a saddle, and its search for lower states, in the DFT code, 2 runs (61 atoms): 31 to 70 s each on one H100.", "HSE06+D3(BJ) single point of a clean slab, with the search for lower states, in the DFT code (60 atoms): 29 s on one H200.", "HSE06+D3(BJ) states of a free atom in the DFT code (1 atoms): 163 s on 8 vCPUs (Intel Xeon).", "HSE06+D3(BJ) single point of a clean slab, for its band edges, in the DFT code (60 atoms): 9 s on one H200.", "HSE06+D3(BJ) single points, with the search for lower states, in the DFT code (61 atoms): 67 s on one H100."]}